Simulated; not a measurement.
{"film": "amorphous In–Ga oxide (In:Ga = 1:5)", "defect": "an oxygen vacancy", "method": "Plane-wave PAW DFT in VASP 6.6.1, with the potentials In_d, Ga_d_GW, Zn, O and H, at 450 eV, in a periodic amorphous cell of about 72 metal atoms, made self-consistent at the one k-point (¼, ¼, ¼). Each run begins with a rough one in PBEsol, which in a charged cell gives a BRMIX warning, as it starts from neutral atoms. Every run is a single point at a structure that r²SCAN relaxed in our DFT code, in a cell that a learned potential had quenched. A defect's structure is a minimum from a search about one site. It needn't be the lowest there, nor its charge the stable one. The cell has one defect for about 100 O, and a uniform background cancels any charge. Its O are matched to the perfect film's by the least movement, which also names any vacant site, and a distance from the defect is from the nearest of that site and its H. The O K edge is the absorption of X-rays by one O's 1s electron, in the dipole approximation, as the mean of three polarisations. The cell is made self-consistent, without spin, with a whole 1s electron or half of one taken from that O and from the cell, in the meta-GGA r²SCAN or LAK. With that density held, the empty levels are found at four special k-points. A line's energy is its level, plus the cost in total energy of the whole hole in the same functional, plus one constant for each method, which puts crystalline ZnO's highest peak at 537.6 eV, the median of seven published spectra, which span 1.1 eV. Lines are Gaussians, 1 eV wide at half height, and there are no vibrations or excitations of a second electron. Everything is for 528 to 548 eV. The edge is where the cross-section first reaches 0.25 Mb, the mean energy is weighted by it, and a peak is a maximum that stands out by 3% of the highest. An initial-state shift is the depth of r²SCAN's 1s level with no hole, less the mean in the perfect cell. For that, the levels of the half of the atoms that lie furthest from the defect are aligned with the perfect cell's. The O is the hydroxyl's, or at a vacancy the one within 4 Å whose level the vacancy changes most, up or down. It's compared with the O at the same site of the perfect film. A film's spectrum would be the mean over all its O. The initial-state shifts aren't corrected for the charged defect's periodic images or background. In, Ga and Zn count as bonded to O within 2.65, 2.35 and 2.5 Å, and to H within 2.45, 2.2 and 2.25, and H to O within 1.3.", "film's_making": "The film is modelled by 8 cubic, periodic and stoichiometric cells of 180 atoms, with no surface and no hydrogen of their own. A learned potential cooled each from a melt, at 10 K/ps from 1,900 to 700 K, at no pressure. r²SCAN relaxed the cells to zero pressure, though a cube keeps a shear stress of about 1 GPa, and aged them: it put a vacancy (neutral, and +2) or a proton at each O, or a hydride beside each metal atom, relaxed, undid that and relaxed again, and kept any form that was over 0.04 eV lower with no O–O or metal–metal bond. A wider search can still find lower ones. A sputtered or ALD film isn't made so, and its structure may differ.", "known_errors": "At three sites in r²SCAN with a whole hole, a 3×3×3 mesh in place of the four k-points changed the cross-section by 1% on average, and moved the edge and peaks by at most 0.1 eV, though a faint peak can come or go. No larger cell was tried, and no second code has repeated a spectrum.", "lab_check": "Six measured peaks of crystalline β-Ga₂O₃, In₂O₃ and Mg(OH)₂ were compared with our nearest ones. On the scale that we had fixed beforehand, from the highest peaks of ZnO and MgO, r²SCAN's with a whole hole were 1.0 eV off on average, or 30% of the peaks' spacing, which misses our bar of 15%. That matched different peaks of MgO, so after seeing the spectra we set the scale here on ZnO alone. On it the miss is 0.5 eV (15%) with a whole hole in either functional, which is no fresh test. Half a hole does as well on the oxides, but gives no separate first peak in the hydroxide. The heights weren't checked, and we found no measured spectrum of a film like these or of a defect.", "series": "O K edges: oxygen vacancies in amorphous In–Ga oxide (In:Ga = 1:5)", "cell": {"name": "cell 5, site 150", "atoms_with_no_defect": "In12 Ga60 O108", "side_Å": 12.96, "film's_density_g/cm³": 5.5}, "charge": "+2", "metals_about_the_vacant_site_in_the_perfect_film": "Ga3", "atoms_within_4_Å_of_the_defect_or_described_below,_by_their_numbers_in_this_cell,_xyz_in_Å": "the vacant site: 0.00 0.00 0.00; O 126: 0.18 0.25 1.45; Ga 14: 0.40 1.51 -0.05; O 77: 0.67 0.39 -1.46; Ga 27: -0.55 -1.04 -1.60; Ga 21: -1.59 -0.35 1.38; O 178: -1.86 -1.21 -0.23; O 174: 0.98 -2.41 0.35; O 110: -1.11 2.51 -0.37; In 7: 1.86 -1.22 1.87; O 115: -2.25 1.35 1.81; O 146: 3.07 -0.86 0.27; O 149: 1.71 2.83 -0.16; O 171: 0.58 -1.93 -2.67; O 168: -2.02 -0.40 -2.68; Ga 34: 2.52 -2.48 -0.78; In 5: 2.35 -0.07 -2.88; Ga 64: -2.90 2.48 0.41; O 106: -2.63 -1.21 2.64; Ga 33: -3.54 -0.47 -1.63; In 4: 0.34 0.84 3.84", "O": "atom 126", "is": "the most changed O within 4 Å", "neighbours_(and_how_many_O_each_metal_has)": "Ga at 1.87 Å (4 O), Ga at 1.97 Å (4 O), In at 2.27 Å (5 O), In at 2.47 Å (6 O)", "from_the_defect_Å": 1.48, "in_the_perfect_film": "Ga at 1.82 Å (5 O), In at 2.07 Å (5 O), In at 2.08 Å (6 O)", "moved_from_there_Å": 1.44, "initial-state_shift_in_r²SCAN_eV": 1.01, "of_which_the_change_from_the_perfect_film_eV": 1.53, "absorption_in_the_perfect_film": {"cross-section_in_Mb_at_every_0.5_eV_from_528_eV": {"r²SCAN, whole hole": "0.00 0.00 0.00 0.00 0.00 0.00 0.02 0.07 0.19 0.39 0.67 0.99 1.00 0.77 0.61 0.59 0.70 0.77 0.79 0.83 0.77 0.65 0.64 0.74 0.75 0.63 0.55 0.53 0.51 0.42 0.32 0.28 0.29 0.30 0.34 0.37 0.37 0.35 0.35 0.37 0.37", "r²SCAN, half a hole": "0.00 0.00 0.00 0.00 0.00 0.02 0.05 0.11 0.21 0.34 0.60 0.89 0.93 0.76 0.63 0.67 0.76 0.83 0.90 0.98 0.90 0.76 0.81 0.92 0.88 0.77 0.75 0.75 0.67 0.51 0.40 0.36 0.36 0.38 0.42 0.44 0.41 0.40 0.41 0.41 0.39", "LAK, whole hole": "0.00 0.00 0.00 0.00 0.00 0.01 0.03 0.08 0.20 0.38 0.66 0.97 0.98 0.76 0.60 0.61 0.71 0.72 0.74 0.79 0.73 0.61 0.63 0.71 0.71 0.59 0.51 0.51 0.50 0.42 0.33 0.29 0.29 0.30 0.33 0.35 0.36 0.34 0.34 0.37 0.37"}, "peaks_in_eV_(and_Mb)": {"r²SCAN, whole hole": "533.7 (1.05), 537.5 (0.83), 539.8 (0.77)", "r²SCAN, half a hole": "533.8 (0.95), 537.5 (0.99), 539.6 (0.93), 545.4 (0.44)", "LAK, whole hole": "533.7 (1.02), 537.5 (0.79), 539.7 (0.73)"}, "edge_eV": {"r²SCAN, whole hole": 532.18, "r²SCAN, half a hole": 532.19, "LAK, whole hole": 532.15}, "mean_energy_eV": {"r²SCAN, whole hole": 538.76, "r²SCAN, half a hole": 539.07, "LAK, whole hole": 538.74}}, "absorption_with_the_defect": {"cross-section_in_Mb_at_every_0.5_eV_from_528_eV": {"r²SCAN, whole hole": "0.00 0.00 0.00 0.00 0.00 0.00 0.00 0.03 0.08 0.23 0.73 1.37 1.70 1.49 0.99 0.65 0.53 0.58 0.66 0.67 0.60 0.53 0.47 0.48 0.48 0.45 0.50 0.57 0.58 0.53 0.48 0.46 0.43 0.36 0.31 0.32 0.33 0.32 0.31 0.32 0.33", "r²SCAN, half a hole": "0.00 0.00 0.00 0.00 0.00 0.00 0.01 0.03 0.10 0.27 0.55 0.99 1.45 1.58 1.36 1.04 0.85 0.85 0.86 0.81 0.76 0.65 0.59 0.59 0.55 0.58 0.65 0.70 0.71 0.64 0.58 0.55 0.49 0.42 0.41 0.41 0.39 0.37 0.38 0.38 0.36", "LAK, whole hole": "0.00 0.00 0.00 0.00 0.00 0.00 0.01 0.03 0.08 0.27 0.80 1.38 1.65 1.41 0.93 0.61 0.52 0.59 0.64 0.61 0.55 0.48 0.45 0.47 0.47 0.44 0.48 0.55 0.58 0.52 0.48 0.45 0.42 0.35 0.30 0.32 0.33 0.31 0.31 0.31 0.32"}, "peaks_in_eV_(and_Mb)": {"r²SCAN, whole hole": "534.0 (1.71), 537.2 (0.68), 541.8 (0.59)", "r²SCAN, half a hole": "534.4 (1.59), 541.7 (0.71)", "LAK, whole hole": "534.0 (1.65), 537.0 (0.64), 541.8 (0.58)"}, "edge_eV": {"r²SCAN, whole hole": 532.53, "r²SCAN, half a hole": 532.45, "LAK, whole hole": 532.47}, "mean_energy_eV": {"r²SCAN, whole hole": 538.41, "r²SCAN, half a hole": 538.71, "LAK, whole hole": 538.39}}, "change_from_the_perfect_film_eV": {"edge": {"r²SCAN, whole hole": 0.35, "r²SCAN, half a hole": 0.27, "LAK, whole hole": 0.31}, "mean energy": {"r²SCAN, whole hole": -0.35, "r²SCAN, half a hole": -0.35, "LAK, whole hole": -0.35}}, "run_times": ["r²SCAN ground state, with core levels and field gradients, in VASP, 2 runs (179 to 180 atoms): 547 to 736 s each on 16 vCPUs (AMD EPYC).", "r²SCAN single point with a core hole, and its absorption at that density, in VASP, 2 runs (179 to 180 atoms): 1,929 to 2,060 s each on 16 vCPUs (AMD EPYC, Intel Xeon).", "r²SCAN single point with half a core hole, and its absorption at that density, in VASP, 2 runs (179 to 180 atoms): 2,368 to 2,841 s each on 16 vCPUs (AMD EPYC).", "LAK single point with a core hole, and its absorption at that density, in VASP, 2 runs (179 to 180 atoms): 3,044 to 3,714 s each on 16 vCPUs (AMD EPYC, Intel Xeon).", "LAK ground state, with core levels and field gradients, in VASP, 2 runs (179 to 180 atoms): 676 to 806 s each on 16 vCPUs (AMD EPYC)."]}